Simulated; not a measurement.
{"formula": "W5MnIr6", "space_group": "Immm", "property": "magnetic ground state among collinear orders", "method": {"name": "r²SCAN", "program": "dft", "known_error": "On metals of V to Ni other than oxides and halides in our tests, it told rightly whether a magnet has a net moment or is an antiferromagnet in 82 of 96, made strong magnets' net moments 14% too large on average, and gave moments to 13 of 22 that have no magnetic order. Its competing phases and elements may have used any of our builds. Put on one zero, their energies agreed within 0.13 meV per atom in nine of ten, but about one magnetic run in fifty ended in another state."}, "notes": ["The moments are spins alone, and a site's is that within a sphere whose radius is about 0.4 of its atom's shortest bond.", "A label such as W1 counts that element's sites, in the structure's order.", "The values with spin–orbit coupling rest on a further run, with no atom moved and the spins started along c. All the others leave it out.", "Plain r²SCAN's moments in the antiferromagnetic metals that we tested were about right where the measured ones are large, but 1 to 2 μB too high where those are about 2 μB or less. Plain r²SCAN also gives moments, small or large, to many metals that have no magnetic order."], "caution": "Some of these results are doubtful; see the notes after them.", "values": {"magnetic_order": "antiferromagnetic", "kind_of_order_is_decided_in_this_method": true, "net_moment_μB_per_formula_unit": 0.0, "site_moments_μB": {"W1": [0.11, -0.11], "W2": [0.2, -0.2], "W3": [0.14, -0.14], "Mn": [3.41, -3.41]}, "with_spin_orbit": {"sizes_of_spin_moments_μB": {"W": 0.16, "Mn": 3.39}}, "without_it_on_the_same_k_points": {"sizes_of_spin_moments_μB": {"W": 0.17, "Mn": 3.4}}, "list_of_orders": [{"order": "the ground state's order (spins opposed in none of the Mn–Mn pairs at 3.91 Å and all at 7.28 Å)", "energy_meV_per_magnetic_atom": -22}, {"order": "parallel spins", "energy_meV_per_magnetic_atom": 0}, {"order": "spins opposed in all of the Mn–Mn pairs at 3.91 Å and half at 7.28 Å", "energy_meV_per_magnetic_atom": 35}, {"order": "spins opposed in none of the Mn–Mn pairs at 3.91 Å and half at 7.28 Å", "energy_meV_per_magnetic_atom": 42}]}, "structure": {"cell": {"a": 3.915, "b": 7.711, "c": 11.713}, "sites": [["W", "2a", 0, 0, 0], ["W", "4i", 0, 0, 0.3301], ["W", "4j", 0.5, 0, 0.1674], ["Mn", "2d", 0.5, 0, 0.5], ["Ir", "4h", 0, 0.2492, 0.5], ["Ir", "8l", 0, 0.2501, 0.1671]], "relaxed_in": "r²SCAN", "starting_structure": "a calculated one from the Alexandria database"}, "ground_state": {"method": "r²SCAN", "program": "dft", "energy_above_hull_meV_per_atom": 49}, "notes_on_the_results": {"notes": ["By their coarse meshes of k-points, the list's energies can be several meV off.", "Spins are parallel out to 3.91 Å, and opposed in all of the Mn–Mn pairs at 7.28 Å and in none at 7.71 Å. The spins form alternating (001) layers, 5.9 Å apart.", "This is the lowest state found from four collinear starts. The list's distances and energies, per Mn, are from rougher runs with fewer k-points, on the structure relaxed from parallel spins. With the two compared states relaxed and with the full k-points, this state lies 26 meV per Mn below parallel spins."]}}